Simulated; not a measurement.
{"formula": "Sc2Ir", "space_group": "Fd-3m", "property": "optical response and colour of a metal", "method": {"name": "r²SCAN", "program": "dft", "known_error": "In our tests on 21 metals, its reflectance near 633 nm missed the measured one by 4 percentage points in the median, but by 19 to 28 in copper, TiN and AuAl₂, and in an earlier test by 38 in VN."}, "notes": ["The spectrum is that of independent particles, without local fields or spin–orbit coupling. The free electrons' damping isn't calculated, but taken as 0.1 eV. The transitions between bands are smeared by 0.1 eV, and their lifetimes, which would smooth peaks and dips, are left out.", "A reflectance is a flat surface's at normal incidence, and the colour is that of its mirror reflection in daylight. They and ε are means over polarisations. The film is free-standing and has that mean ε, and the sunlight is AM1.5G. The sphere is far smaller than the wavelength, and a value for a range is a mean over photon energy. The dip is the lowest clear local minimum from 390 to 750 nm, and its place is only rough.", "The lowest plasmon is taken as the first energy at which ε₁ rises through zero with an ε₂ under 2, or under 5 if that zero is sharp. The strongest peak of energy loss can lie far higher. Over 8 eV ε₁ often grazes zero, so the plasmon can be many eV wide, and another zero could have counted. Its energy hasn't been tested against measurement.", "The remaining notes are on the crystal's structure and ground state.", "A real form can lie above another if it is made at high pressure or temperature. DFT can also misrank two forms, as r²SCAN puts rutile above anatase, and hcp Co above bcc."], "structure": {"origin_choice": 2, "cell": {"a": 12.273}, "sites": [["Sc", "16c", 0, 0, 0], ["Sc", "48f", 0.4367, 0.125, 0.125], ["Ir", "32e", 0.2156, 0.2156, 0.2156]], "relaxed_in": "r²SCAN", "starting_structure": "a calculated one from the Materials Project"}, "values": {"unscreened_plasma_energy_of_free_electrons_eV": 1.4, "lowest_plasmon_eV": 11.91, "interband_onset_eV": null, "reflectance_percent": {"450 nm": 52, "550 nm": 56, "633 nm": 54, "650 nm": 53}, "permittivity_at_633_nm": {"ε1": 5.9, "ε2": 25}, "dip_in_reflectance": {"wavelength_nm": 670, "reflectance_percent": 52}, "interband_ε2": {"0.5 eV": 68, "0.75 eV": 34, "1 eV": 47, "1.25 eV": 36, "1.5 eV": 27, "2 eV": 25, "3 eV": 14, "5 eV": 8.7}, "colour_CIELAB": {"L*": 79, "a*": -4, "b*": 3, "C*": 4}, "sunlight_absorbed_by_an_opaque_piece_percent": 43, "daylight_through_a_10_nm_film_percent": 18, "absorption_of_a_small_sphere_in_water_um2_per_um3": {"400 to 700 nm": 13, "700 to 1350 nm": 4.4}, "mean_interband_ε2_from_800_to_2500_nm": 40}, "ground_state": {"method": "r²SCAN", "program": "dft", "energy_above_hull_meV_per_atom": 49, "magnetic_order": "none"}, "notes_on_the_results": {"notes": ["The mean ε₁ first rises through zero at 3.00 eV, but with an ε₂ of 14 that is too damped to count as a plasmon. The lowest zero that is sharp, or has little loss, is the plasmon at 11.91 eV.", "Up to 8 eV, the mean ε₂ of the transitions between bands has a local peak of 48 at 1.0 eV. It is already over 1 at 0.3 eV, the lowest energy that is looked at, so no onset is given. A clear window, in which it stays under 1 just above the plasmon, is looked for only where the plasmon lies under 5 eV.", "The absorption of a small sphere of it in water has no strong, clear peak between 0.5 and 5 eV, but rises to 61 μm² per μm³ by 5 eV. The sphere's plasmon needs ε₁ near −3.5 and a small ε₂.", "The remaining notes are on the crystal's structure and ground state.", "Another structure of this formula, one built by analogy in space group I4/mcm, lies 23 meV per atom below the crystal."]}, "run_times": {"this_property": ["r²SCAN single point with independent-particle optics (24 atoms, 5×5×5 k-mesh, 253 empty bands): 12 min on 16 vCPUs (AMD EPYC)."]}}